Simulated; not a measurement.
{"property": "the formation energy and dipole of a step, from a vicinal face", "crystal": "fcc Pt", "terrace": "(111)", "step": "the B step (close-packed, with a triangular microfacet)", "vicinal_face": "(221)", "PBEsol_sizes_ang": {"terraces' width": 7.99, "step's period": 2.77, "step's height": 2.26}, "series": ["The B step (close-packed, with a triangular microfacet) on Pt(111), by the terraces' width", "The B step (close-packed, with a triangular microfacet) between (111) terraces, on the (221) faces of fcc crystals, by the crystal"], "method": "Plane-wave PAW DFT in VASP 6.6.1, in r²SCAN+rVV10, PBEsol, RPBE and LDA, with the dataset Pt (made for PBE), a cutoff of 400 eV and 0.3 eV of first-order Methfessel–Paxton smearing, from which the energies are extrapolated to none. In rVV10, b is 11.95. PBEsol relaxed the atoms, keeping their symmetry, until no force passed 0.009 eV/Å, with rough real-space projectors and 36 k-points in the whole zone. Each method's energy is a single point on that structure, stretched to the method's own bulk lattice, on 168 k-points in PBEsol and as dense a mesh in the others. Each slab's energy includes a small correction for the truncation of its Ewald sum. The runs have no spin. There is no spin–orbit, zero-point or thermal term. No reconstruction was tried, though some real faces and edges have one.", "definitions": "A vicinal face is a regular staircase of terraces and steps, each one layer high. The step's energy is the face's energy less that of its terraces, for each period or length of step, so it includes the steps' interaction at this spacing. The terraces' part is read from a straight line through the energies of relaxed flat slabs of 4 to 11 layers, whose single points have 1600 k-points, at as many Pt atoms for the area projected on the terrace. That fit, and the mean that gives the terrace's work function, weight the thicker slabs more. The dipole is the fall in the work function from the flat terrace's, times the face's area for each period of step and the vacuum's permittivity, and is positive with its positive end outward. Each slab was cut from the bulk crystal with a centre of inversion, so that its two faces are alike, and no atom is held. Lengths are in Å, and atoms are listed from the outermost in. Neighbours are those within 3.32 Å as cut. An atom's move and the mean change in its distances to them are from the slab as cut. Its d centre is the mean energy of its filled d states, relative to the Fermi level.", "known_errors": "This method missed our check against 13 measured step energies, some of which are free energies at high temperature. r²SCAN+rVV10's median error was 17% (PBEsol 11%, LDA 14%, RPBE 41%), within our mark of 20%, but only 61% of clearly different pairs came in the right order, where we asked for 80%. Its eight values on Cu, Ag, Pt and Pb were all within 20%, and two on TiN(100) within 31%. On Nb(110) it was five times the measured value, whose surface probably held oxygen. Its dipoles were 28% under the measured one on Cu(111), and 76% under on Pt(111). In PBEsol tests, steps' energies on Cu(111), Cu(100), Ru(0001), Mo(110) and Ir(111) stayed within ±1.5% in slabs 16 to 24 Å thick. Al's were up to 17% higher at 18 Å than at 24 Å with a denser k-mesh and wider smearing, and their dipoles were up to 3.5 times as large, or of the other sign. From 24 to 36 Å, four of Al's then stayed within ±3%, though their dipoles still moved by 10 to 28%. One on Ir(110) varied by ±9% from 18 to 30 Å, one on Pb(100) by ±10% from 18 to 24 Å, and one on Pb(111) by ±13% from 18 to 36 Å. On wide terraces of Cu and Ag, a k-mesh 1.7 times as dense each way moved them by 1 to 3%. Relaxing in each method moved those on Cu, Ru, Mo and TiN(100) by at most 0.5%. None of 13 steps found a lower structure when shaken in a cell twice as long.", "step_energy_meV_per_period": {"r²SCAN+rVV10": 332, "PBEsol": 354, "RPBE": 229, "LDA": 381}, "step_energy_meV_per_ang": {"r²SCAN+rVV10": 119.3, "PBEsol": 127.7, "RPBE": 81.1, "LDA": 138.2}, "agreement": "The methods agree on its sign, and their range is 47% of their mean.", "changes_in_PBEsol's_energy_per_period_in_numerical_checks": {"a slab about 13 Å thick in place of 18": "-11 meV (3%)", "a k-mesh about 1.25 times as coarse each way": "-1 meV (0%)", "the two flat slabs of the nearest thicknesses in place of the line through all": "-6 meV (2%)"}, "trial_with_spin": "In r²SCAN+rVV10, on the relaxation's k-mesh and begun with 1 μB on each transition-metal atom, the thinner slab kept no moment over 0.05 μB.", "vicinal_face's_surface_energy_J_per_m2": {"r²SCAN+rVV10": 2.177, "PBEsol": 2.014, "RPBE": 1.38, "LDA": 2.185}, "vicinal_face's_work_function_eV": {"r²SCAN+rVV10": 5.54, "PBEsol": 5.55, "RPBE": 5.29, "LDA": 5.79}, "step_dipole_debye_per_period": {"r²SCAN+rVV10": 0.178, "PBEsol": 0.17, "RPBE": 0.157, "LDA": 0.167}, "change_in_PBEsol's_dipole_on_the_thinner_slab": "+0.007 debye (4%)", "in_PBEsol": {"missing_neighbours_per_period_beyond_the_terraces'": 2.0, "estimate_from_the_terrace's_energy_and_square_roots_of_neighbour_counts_meV_per_period": 570, "fall_in_the_step's_energy_by_relaxation_meV_per_period": 263, "slab": {"face": "(221)", "atoms": {"Pt": 27}, "thickness_in_the_terrace's_layers": 8.1, "cell_ang": [[2.769, 0.0, 0.0], [0.0, 8.308, 0.0], [0.0, 0.0, 29.0]], "upper_face's_atoms_that_lack_neighbours": ["Pt at 1.38 4.93 22.81; 7 neighbours; moved by +0.00 -0.15 -0.18; bonds -2.5%; d centre -2.66 eV", "Pt at 0.00 2.70 22.30; 9 neighbours; moved by +0.00 -0.07 -0.04; bonds -1.0%; d centre -2.88 eV", "Pt at 1.38 0.51 21.74; 9 neighbours; moved by +0.00 +0.04 +0.06; bonds -1.0%; d centre -2.87 eV", "Pt at 0.00 6.57 21.18; 11 neighbours; moved by +0.00 +0.11 +0.15; bonds +0.5%; d centre -3.12 eV"]}}, "terrace's_surface_energy_J_per_m2": {"r²SCAN+rVV10": 2.025, "PBEsol": 1.837, "RPBE": 1.275, "LDA": 1.993}, "terrace's_work_function_eV": {"r²SCAN+rVV10": 5.83, "PBEsol": 5.82, "RPBE": 5.54, "LDA": 6.07}, "bulk_lattices_ang": {"r²SCAN+rVV10": {"a": 3.935}, "PBEsol": {"a": 3.917}, "RPBE": {"a": 3.991}, "LDA": {"a": 3.902}}, "run_times": ["r²SCAN+rVV10 fit of a bulk lattice, in VASP (1 atoms): 153 s on 16 vCPUs (AMD EPYC).", "PBEsol fit of a bulk lattice, in VASP (1 atoms): 38 s on 16 vCPUs (AMD EPYC).", "RPBE fit of a bulk lattice, in VASP (1 atoms): 43 s on 16 vCPUs (AMD EPYC).", "LDA fit of a bulk lattice, in VASP (1 atoms): 37 s on 16 vCPUs (AMD EPYC).", "PBEsol relaxation of a slab, in VASP, 10 runs (4 to 27 atoms): 54 to 440 s each on 16 vCPUs (AMD EPYC, Intel Xeon).", "r²SCAN+rVV10 single point of a slab, in VASP, 10 runs (4 to 27 atoms): 139 to 1,950 s each on 16 vCPUs (AMD EPYC, Intel Xeon).", "PBEsol single point of a slab, in VASP, 17 runs (4 to 27 atoms): 28 to 688 s each on 16 vCPUs (AMD EPYC, Intel Xeon).", "RPBE single point of a slab, in VASP, 10 runs (4 to 27 atoms): 38 to 848 s each on 16 vCPUs (AMD EPYC, Intel Xeon).", "LDA single point of a slab, in VASP, 16 runs (4 to 27 atoms): 36 to 748 s each on 16 vCPUs (AMD EPYC, Intel Xeon)."]}